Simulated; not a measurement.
{"material": "amorphous SiO₂/largely crystalline HfO₂ with an oxide layer of 50% Gd and 50% Ho", "family": "dipole layers between amorphous silica and largely crystalline hafnia", "design": {"dopant": "Ho", "codopant": "Gd", "share": 50}, "added_cations_1e14_per_cm2": {"Gd": 3.63, "Ho": 3.63}, "method": "Learned potentials made this structure. NEP89 quenched the two films, and PET-MAD relaxed them, and then, with every mass set to 25 u, melted the middle of the stack at 5000 K, held it at 3200 K for 4.5 ps, cooled it to 1400 K in 9 ps and then to 100 K, and relaxed it. r²SCAN in VASP at 420 eV (PAW, Γ point, dipole correction) then relaxed it for up to 12 steps, towards 0.12 eV/Å. Atoms tagged 0 stayed where the potentials put them, and those tagged 2 moved as one body. A threshold shift is the vacuum step of a blank, which is the same stack with a layer of HfO₂, less this stack's. The learned potential is poor for open 4f shells, so it melted Y in place of Gd, and only the DFT relaxation tells the two apart. There Gd is trivalent, with its 4f electrons held in the core, so their levels are left out of the gap. The learned potential is poor for open 4f shells, so it melted Y in place of Ho, and only the DFT relaxation tells the two apart. There Ho is trivalent, with its 4f electrons held in the core, so their levels are left out of the gap. Our DFT code has no PAW file of Eu, Gd or Yb with 4f in the core, so VASP calculated these cells. The undoped ones are our DFT code's.", "check_against_measurements": "This method missed its check: for six elements, differences between mean shifts were 0.32 V off, where 0.25 was allowed and predicting no change gives 0.44. That supports a large change's direction, and not its size. The other quantities are unchecked. Measured with Gd alone, in other stacks: about −0.35 V from a cap of unknown dose, though +0.11 V without the gate's silicon overlayer (Caraveo-Frescas et al., Applied Physics Letters, 2012). No measured shift was compared for Ho.", "limits": "There is no silicon channel, gate metal or fixed charge, and the layer was put at the interface by hand. The potentials have no explicit long-range electrostatics. PET-MAD's energies favour large dipoles more than r²SCAN's do, so it probably exaggerates differences between layers. The slab's free faces can set its gap. The melt's height is fixed by an assumed volume for each oxide, which the added thickness mostly repeats.", "note": "This is one small glass. Its step scatters from glass to glass by 0.6 to 1.2 V, depending on the layer, so only the mean of many is a prediction. A state's shares are of its weight inside VASP's PAW spheres, and another division would give other shares.", "caution": "Some of these results are doubtful; see the notes after them.", "zero_of_the_shifts": "The blank only adds HfO₂ to HfO₂, which should shift nothing, yet its vacuum step lies 0.26 ± 0.05 V from that of the stack with no layer, for an unknown cause. So the zero of these shifts is unsure by about that much, and those from the blank were mostly more negative than the measured ones.", "threshold_shift_of_all_cells_V": {"mean": -0.358, "standard_error": 0.07, "cells": 127, "mean_from_the_stack_with_no_layer": -0.099}, "r2SCAN": {"vacuum_step_hafnia_less_silica_eV": 0.062, "slab_gap_eV": 3.979, "highest_filled_state_shares": {"O": 0.91, "Si": 0.0, "Hf": 0.08, "Gd": 0.01, "Ho": 0.0}, "lowest_empty_state_shares": {"O": 0.28, "Si": 0.13, "Hf": 0.01, "Gd": 0.5, "Ho": 0.09}, "threshold_shift_V": -0.836, "largest_force_left_eV_per_angstrom": 0.306, "dopants": {"Gd": {"effective_coordination_number": 5.04, "oxygen_bond_angstrom": 2.295, "share_of_its_oxygens_on_Si": 0.65, "share_of_its_oxygens_on_Hf": 0.4}, "Ho": {"effective_coordination_number": 5.22, "oxygen_bond_angstrom": 2.234, "share_of_its_oxygens_on_Si": 0.57, "share_of_its_oxygens_on_Hf": 0.52}}, "Si_O_Si_bridges": 39, "oxygens_on_one_Si": 18, "O_O_bonds": 0}, "structure_from_the_learned_potentials": {"cell_angstrom": [10.5, 10.5, 29.0], "elements": "O O O O O O Si O O O O Si O Si O O O O O O Si Si O O O Si O O Si Si O O Si O O O Si Si O O O Si O Si O Si O O O O O Si Si Si O O Si Si O Si O Si O Si O O O Si O O O Si O O O Hf O O O Hf Hf Hf O O O Hf Hf O O O O O O O O O O O Hf O O Hf O Hf O Hf O O Hf Hf O O Hf O O Hf Hf Hf O O O O O Hf Hf Hf O O O O O O Hf O O O Hf Hf O O Hf Hf O O O O Gd O Gd Ho Ho O O Ho O O Gd O Ho O O Gd O O", "tags": "10001101011011010100010001101011110100110100101110011000110110110010001012112222121121221212222111111221211221212112211222212111121221121112221211111111111111111111", "positions_angstrom": [[9.492, 6.032, 12.341], [0.661, 9.747, 8.051], [6.392, 0.08, 5.787], [7.056, 6.276, 7.676], [7.297, 8.242, 10.582], [6.437, 4.454, 9.46], [3.548, 4.322, 8.298], [8.124, 6.288, 15.0], [1.014, 5.761, 5.428], [4.169, 8.048, 12.446], [7.077, 0.409, 10.233], [2.032, 4.522, 5.727], [3.836, 7.446, 15.495], [6.538, 9.417, 9.826], [0.21, 8.219, 5.933], [8.817, 2.073, 9.326], [8.786, 9.761, 6.776], [0.811, 5.84, 10.26], [6.623, 9.384, 8.201], [3.448, 2.837, 8.946], [7.683, 5.137, 8.607], [4.619, 9.516, 11.945], [4.848, 4.446, 7.329], [6.923, 8.059, 5.851], [3.56, 4.6, 5.076], [0.634, 7.115, 9.247], [3.816, 5.089, 9.702], [0.083, 6.417, 7.84], [1.884, 9.599, 9.11], [8.781, 2.547, 7.801], [10.141, 8.166, 10.053], [9.548, 0.241, 11.204], [4.509, 6.478, 12.715], [3.259, 5.481, 12.763], [0.452, 0.403, 5.673], [0.11, 8.815, 12.654], [10.4, 6.648, 6.23], [6.131, 1.59, 6.354], [0.204, 3.786, 11.611], [9.161, 6.87, 18.09], [1.228, 3.154, 5.278], [10.008, 5.185, 11.064], [7.602, 1.926, 6.913], [0.953, 1.858, 6.24], [2.057, 7.947, 9.037], [5.069, 4.354, 5.722], [8.714, 5.377, 9.952], [4.98, 9.441, 10.366], [4.9, 3.431, 11.522], [2.431, 1.623, 6.849], [10.278, 2.245, 7.294], [10.498, 9.351, 11.181], [8.372, 1.253, 10.639], [3.51, 1.493, 8.041], [5.62, 2.829, 5.402], [5.017, 1.381, 7.507], [9.077, 5.033, 15.362], [5.23, 4.661, 10.514], [8.871, 6.285, 5.743], [2.973, 0.775, 13.737], [1.391, 9.973, 10.593], [7.275, 6.494, 6.085], [5.487, 6.023, 11.365], [7.141, 9.832, 13.865], [2.263, 4.556, 7.339], [8.531, 4.134, 7.669], [8.098, 2.303, 11.838], [10.399, 9.663, 6.606], [6.222, 5.468, 5.33], [3.064, 0.186, 8.85], [2.308, 10.204, 14.71], [7.186, 9.444, 6.666], [5.074, 1.722, 17.952], [4.046, 10.275, 23.912], [10.091, 1.436, 15.485], [9.208, 7.962, 19.771], [9.282, 2.629, 21.911], [7.542, 7.835, 23.867], [7.548, 10.278, 23.915], [5.793, 3.876, 23.495], [5.408, 2.869, 19.666], [7.544, 1.218, 22.39], [7.428, 0.655, 16.826], [7.547, 1.646, 20.138], [4.043, 2.582, 23.862], [3.804, 0.091, 18.641], [4.048, 6.463, 22.389], [9.295, 0.099, 22.101], [9.007, 3.66, 14.438], [4.042, 5.026, 23.92], [9.532, 9.652, 18.668], [2.288, 2.622, 21.909], [0.548, 5.022, 23.924], [9.29, 7.876, 21.909], [5.797, 0.1, 22.097], [0.534, 1.508, 20.346], [4.006, 10.094, 16.654], [6.336, 4.04, 18.444], [2.214, 2.665, 19.742], [7.476, 6.674, 20.221], [2.225, 1.435, 18.167], [5.797, 9.128, 23.487], [5.791, 2.626, 21.906], [5.503, 0.897, 16.162], [7.543, 5.027, 23.924], [9.499, 2.775, 19.798], [2.24, 6.866, 17.826], [0.538, 2.58, 23.865], [9.292, 3.877, 23.499], [5.784, 8.072, 19.738], [5.796, 5.347, 22.105], [3.776, 3.888, 19.696], [7.545, 6.466, 22.394], [4.144, 6.674, 20.237], [6.198, 7.052, 17.929], [2.299, 9.125, 23.487], [0.549, 6.46, 22.392], [7.719, 0.146, 18.797], [4.381, 1.42, 14.361], [2.304, 7.872, 21.902], [7.537, 2.584, 23.867], [4.052, 7.833, 23.86], [9.296, 5.35, 22.112], [2.51, 7.695, 19.646], [4.045, 1.214, 22.387], [8.44, 2.305, 16.169], [0.566, 6.991, 20.122], [7.562, 9.145, 20.171], [0.745, 3.821, 19.051], [0.553, 7.831, 23.859], [9.263, 1.78, 18.054], [2.296, 5.344, 22.102], [9.296, 9.129, 23.492], [3.977, 1.352, 20.284], [6.223, 9.566, 15.186], [0.546, 10.272, 23.918], [7.567, 5.528, 18.455], [2.564, 8.67, 16.238], [7.998, 8.509, 13.599], [2.293, 0.096, 22.098], [0.544, 1.212, 22.392], [2.294, 3.876, 23.495], [0.528, 8.748, 15.991], [5.798, 7.875, 21.902], [5.996, 10.114, 12.681], [0.061, 5.682, 15.552], [10.031, 7.692, 14.414], [1.967, 2.016, 13.196], [0.473, 5.681, 17.876], [6.237, 2.171, 13.143], [7.501, 6.875, 12.194], [7.948, 0.726, 13.895], [5.752, 6.411, 13.739], [5.918, 7.411, 15.73], [3.508, 0.118, 12.305], [8.81, 4.544, 19.62], [2.49, 3.746, 11.841], [2.114, 9.351, 18.264], [0.444, 0.269, 17.326], [6.542, 2.514, 15.274], [8.646, 4.357, 16.824], [9.988, 1.995, 13.302], [5.863, 9.812, 18.53], [3.972, 9.103, 19.984]]}, "structure_after_r2SCAN": {"cell_angstrom": [10.5, 10.5, 29.0], "elements": "O O O O O O Si O O O O Si O Si O O O O O O Si Si O O O Si O O Si Si O O Si O O O Si Si O O O Si O Si O Si O O O O O Si Si Si O O Si Si O Si O Si O Si O O O Si O O O Si O O O Hf O O O Hf Hf Hf O O O Hf Hf O O O O O O O O O O O Hf O O Hf O Hf O Hf O O Hf Hf O O Hf O O Hf Hf Hf O O O O O Hf Hf Hf O O O O O O Hf O O O Hf Hf O O Hf Hf O O O O Gd O Gd Ho Ho O O Ho O O Gd O Ho O O Gd O O", "tags": "10001101011011010100010001101011110100110100101110011000110110110010001012112222121121221212222111111221211221212112211222212111121221121112221211111111111111111111", "positions_angstrom": [[9.273, 6.204, 12.237], [0.661, 9.747, 8.051], [6.392, 0.08, 5.787], [7.056, 6.276, 7.676], [7.258, 8.397, 10.657], [6.399, 4.572, 9.503], [3.548, 4.322, 8.298], [7.912, 6.622, 14.576], [1.014, 5.761, 5.428], [4.087, 8.399, 12.389], [7.004, 0.533, 10.08], [2.032, 4.522, 5.727], [3.346, 7.917, 15.231], [6.506, 9.504, 9.812], [0.21, 8.219, 5.933], [8.853, 2.129, 9.323], [8.786, 9.761, 6.776], [0.766, 5.902, 10.3], [6.623, 9.384, 8.201], [3.448, 2.837, 8.946], [7.683, 5.137, 8.607], [4.534, 9.84, 11.818], [4.848, 4.446, 7.329], [6.923, 8.059, 5.851], [3.56, 4.6, 5.076], [0.613, 7.154, 9.244], [3.758, 5.181, 9.65], [0.083, 6.417, 7.84], [1.872, 9.62, 9.121], [8.781, 2.547, 7.801], [10.084, 8.216, 9.969], [9.432, 0.298, 11.136], [4.317, 6.804, 12.602], [3.043, 5.855, 12.548], [0.452, 0.403, 5.673], [-0.014, 8.892, 12.569], [10.4, 6.648, 6.23], [6.131, 1.59, 6.354], [-0.008, 3.925, 11.585], [8.743, 7.514, 17.713], [1.228, 3.154, 5.278], [9.852, 5.329, 11.038], [7.602, 1.926, 6.913], [0.953, 1.858, 6.24], [2.051, 7.966, 9.064], [5.069, 4.354, 5.722], [8.721, 5.446, 9.836], [4.934, 9.586, 10.272], [4.822, 3.716, 11.55], [2.431, 1.623, 6.849], [10.278, 2.245, 7.294], [10.382, 9.423, 11.101], [8.278, 1.332, 10.594], [3.51, 1.493, 8.041], [5.62, 2.829, 5.402], [5.017, 1.381, 7.507], [8.818, 5.383, 15.068], [5.184, 4.9, 10.516], [8.871, 6.285, 5.743], [2.795, 1.11, 13.471], [1.305, 10.027, 10.562], [7.275, 6.494, 6.085], [5.376, 6.307, 11.31], [6.96, 10.22, 13.791], [2.263, 4.556, 7.339], [8.531, 4.134, 7.669], [7.956, 2.411, 11.736], [10.399, 9.663, 6.606], [6.222, 5.468, 5.33], [3.064, 0.186, 8.85], [2.034, 10.558, 14.387], [7.186, 9.444, 6.666], [4.8, 2.23, 17.689], [3.668, 10.872, 23.585], [9.899, 1.906, 15.405], [8.829, 8.517, 19.464], [8.905, 3.226, 21.584], [7.165, 8.432, 23.54], [7.171, 10.875, 23.588], [5.416, 4.474, 23.168], [5.089, 3.385, 19.396], [7.167, 1.815, 22.062], [7.152, 1.088, 16.592], [7.176, 2.2, 19.886], [3.666, 3.18, 23.535], [3.48, 0.638, 18.383], [3.671, 7.06, 22.062], [8.918, 0.696, 21.774], [8.777, 3.986, 14.194], [3.665, 5.623, 23.593], [9.186, 10.238, 18.497], [1.911, 3.22, 21.582], [0.171, 5.619, 23.597], [8.913, 8.474, 21.582], [5.42, 0.697, 21.77], [0.154, 2.091, 20.004], [3.67, 10.566, 16.421], [6.235, 4.476, 18.331], [1.91, 3.221, 19.443], [7.115, 7.198, 19.902], [1.954, 1.994, 17.881], [5.42, 9.725, 23.16], [5.414, 3.223, 21.579], [5.23, 1.31, 15.967], [7.166, 5.624, 23.597], [9.159, 3.414, 19.498], [1.881, 7.486, 17.573], [0.161, 3.177, 23.538], [8.915, 4.474, 23.172], [5.411, 8.599, 19.435], [5.419, 5.944, 21.778], [3.475, 4.416, 19.324], [7.168, 7.063, 22.067], [3.76, 7.25, 19.935], [5.771, 7.486, 17.667], [1.922, 9.722, 23.16], [0.172, 7.057, 22.065], [7.368, 0.693, 18.568], [4.171, 1.74, 14.146], [1.927, 8.469, 21.575], [7.16, 3.181, 23.54], [3.675, 8.43, 23.533], [8.919, 5.947, 21.785], [2.143, 8.303, 19.388], [3.668, 1.811, 22.06], [8.144, 2.719, 15.915], [0.186, 7.577, 19.812], [7.173, 9.665, 19.869], [0.455, 4.302, 18.714], [0.176, 8.428, 23.532], [8.856, 2.342, 17.837], [1.919, 5.942, 21.775], [8.919, 9.726, 23.165], [3.629, 1.91, 19.991], [5.929, 9.948, 15.024], [0.169, 10.869, 23.591], [7.258, 6.084, 18.154], [2.194, 9.216, 16.055], [7.827, 8.92, 13.524], [1.916, 0.694, 21.771], [0.167, 1.809, 22.065], [1.917, 4.473, 23.168], [0.176, 9.398, 15.914], [5.42, 8.472, 21.575], [5.883, 10.522, 12.54], [-0.221, 6.051, 15.379], [9.801, 8.112, 14.418], [1.814, 2.339, 12.932], [0.094, 6.211, 17.7], [6.05, 2.461, 12.976], [7.344, 7.115, 12.382], [7.777, 1.098, 13.918], [5.456, 6.675, 13.734], [5.353, 7.888, 15.569], [3.406, 0.453, 12.064], [8.77, 5.288, 19.177], [2.276, 4.116, 11.618], [1.765, 9.95, 18.087], [0.122, 0.86, 17.261], [6.245, 2.922, 15.055], [8.236, 4.806, 16.504], [9.886, 2.248, 13.204], [5.523, 10.322, 18.202], [3.656, 9.666, 19.712]]}, "notes_on_the_results": {"known_limit": "Where our DFT code holds a lanthanide's 4f shell in the core, it uses pslibrary's PAW files with an added f projector. That projector was set by agreement with VASP, so a repeat in VASP isn't wholly independent. "}, "run_times": ["melt and quench of 2 cells with the learned potential PET-MAD, 64 runs (164 atoms): 2,110 to 5,670 s each on 4 vCPUs (AMD EPYC, Intel Xeon).", "r²SCAN relaxation in VASP, 128 runs (164 atoms): 1,532 to 10,243 s each on 16 vCPUs (AMD EPYC, Intel Xeon).", "HSE06 single point in VASP, 4 runs (164 atoms): 1,679 to 2,540 s each on 16 vCPUs (AMD EPYC, Intel Xeon)."]}